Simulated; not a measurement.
{"formula": "Zn3O(SO4)2", "space_group": "P2_1/m", "property": "band gap under pressure", "method": {"name": "r²SCAN, from cells of slightly less and more volume with the shape and atoms relaxed, at 0 K", "program": "dft", "known_error": "In our tests of r²SCAN on nine mostly stiff crystals without moments, the gap's dE/d ln V was on average 1.0 eV from the measured one and its dE/dP 7 meV per GPa, though a soft crystal's error per GPa can be many times that."}, "notes": ["The remaining notes are on the crystal's structure and ground state.", "The gap in r²SCAN is typically 20 to 30% too narrow, by our tests."], "caution": "Some of these results are doubtful; see the notes after them.", "values": {"gap_slope_with_pressure_meV_per_GPa": null, "gap_slope_with_log_volume_eV": null, "least_direct_gap_slope_with_log_volume_eV": null, "hydrostatic_bulk_modulus_GPa": null}, "structure": {"cell": {"a": 7.397, "b": 6.651, "c": 7.934, "beta": 117.83}, "sites": [["Zn", "2a", 0, 0, 0], ["Zn", "2e", 0.1662, 0.25, 0.7778], ["Zn", "2e", 0.3743, 0.25, 0.2572], ["S", "2e", 0.5556, 0.25, 0.7143], ["S", "2e", 0.8489, 0.25, 0.3], ["O", "2e", 0.1301, 0.25, 0.008], ["O", "2e", 0.3983, 0.25, 0.5135], ["O", "2e", 0.4529, 0.25, 0.8351], ["O", "2e", 0.6333, 0.25, 0.2556], ["O", "2e", 0.9775, 0.25, 0.506], ["O", "4f", 0.1085, 0.5698, 0.7869], ["O", "4f", 0.3108, 0.5703, 0.2422]], "relaxed_in": "r²SCAN", "starting_structure": "a measured one from the Crystallography Open Database"}, "ground_state": {"method": "r²SCAN", "program": "dft", "energy_above_hull_meV_per_atom": 6, "band_gap_eV": 4.17, "magnetic_order": "none"}, "notes_on_the_results": {"notes": ["Under pressure the cell's shape doesn't follow smoothly, so the numbers that follow may be far off, and don't count as results. With 2% less and more volume (steps of 0.02 in ln V), and the shape and atoms relaxed, the pressure changes by +1.14 and −1.81 GPa, which is a bulk modulus of 73.8 GPa. Each 1% of volume changes a by 0.25%, b by 0.21% and c by 0.92%, and the angles too. The r²SCAN gap changes by +28 meV when squeezed and by −64 meV when stretched. Those make no single slope. The squeezed side alone gives a dE/d ln V of −1.40 eV and the stretched side −3.22, and neither counts as a result. The least direct gap changes by +28 meV when squeezed and by −64 meV when stretched. Those make no single slope. The squeezed side alone gives a dE/d ln V of −1.40 eV and the stretched side −3.22, and neither counts as a result.", "Its elastic constants didn't settle whether the structure is mechanically stable, and these results are for it with its symmetry kept."]}, "run_times": {"this_property": ["r²SCAN relaxation in a fixed cell, 9 runs (28 atoms, 120 k-points): from 15 s (1 step) to 72 s (11 steps) on 16 vCPUs (AMD EPYC), summing to 7.1 min.", "r²SCAN single point with band energies, 3 runs (28 atoms, 36 k-points, bands at 49 k-points): 11 to 13 s each on 16 vCPUs (AMD EPYC), summing to 35 s.", "Together these used 2.0 vCPU-hours."]}}